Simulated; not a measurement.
{"formula": "V2FeGe", "space_group": "P2_1/m", "property": "magnetocrystalline anisotropy and orbital moments", "method": {"name": "r²SCAN with spin–orbit coupling, in the projected form, by second variation, summed by tetrahedra, without the spins' canting", "program": "dft", "known_error": "On 20 ferromagnetic metals in our tests, given their measured structures and orders, it had the measured easy direction for 16 and the anisotropy constant within a factor of two for 10, but another order can reverse its sign. r²SCAN has no unique form for spins that can tilt. On 60 random magnets with small cells, in the DFT code but with smearing, older PAW data and coarser k-meshes, the spin–orbit part in its multicollinear form, which we trust less, differed from the projected form's by a median of 21%, and had the other sign for 6."}, "notes": ["The anisotropy field is 2K/M, the magnetic hardness is √(K/μ₀M²), and the bound on the energy product is for a coercivity as large as that field.", "The anisotropy is for 0 K, and includes the dipolar energy. We haven't tested the orbital moments against measurements.", "The remaining notes are on the crystal's structure and ground state.", "r²SCAN puts the magnetic metals Cr, Fe and Co too low in energy beside many of their compounds, so one that has been made can seem unstable, most of all where that element is among its competing phases.", "r²SCAN can give a metal moments that are too large, or that the real one lacks, and can choose the wrong order."], "values": {"anisotropy_constant_MJ_per_m3": 0.24, "anisotropy_energy_meV_per_magnetic_atom": 0.026, "easy_axis": "c", "hard_axis": "[1 0 0.41]", "direction_is_clear_of_the_k_point_error": true, "anisotropy_field_T": 1.2, "magnetic_hardness_parameter": 1.12, "bound_on_the_energy_product_kJ_per_m3": 48, "spin_magnetisation_T": 0.49, "orbital_moments_μB": {"spins along c": {"V1": -0.017, "V2": 0.0, "Fe": 0.051}, "spins along b": {"V1": -0.013, "V2": -0.004, "Fe": 0.047}}}, "structure": {"cell": {"a": 5.133, "b": 4.252, "c": 5.261, "beta": 115.26}, "sites": [["V", "2e", 0.1393, 0.25, 0.3705], ["V", "2e", 0.158, 0.25, 0.8677], ["Fe", "2e", 0.665, 0.25, 0.3499], ["Ge", "2e", 0.6487, 0.25, 0.8322]], "relaxed_in": "r²SCAN", "starting_structure": "a calculated one from the Alexandria database"}, "ground_state": {"method": "r²SCAN", "program": "dft", "energy_above_hull_meV_per_atom": 69, "magnetic_order": "ferrimagnetic"}, "notes_on_the_results": {"notes": ["In the calculated order, spins are opposed in all of the Fe–V1 pairs at 2.39 Å and in all at 2.54 Å. An element's sites are numbered as they come in the structure. The real crystal's pattern can be another.", "Spin–orbit coupling is added to the collinear state by second variation. In r²SCAN the spin moments within atomic spheres are V1 −0.84, V2 0.96, Fe 2.16, Ge −0.03 μB. The magnetic atoms are taken to be those of V1, V2 and Fe.", "The easiest direction is c. Spins along b cost 0.0261 meV per magnetic atom more, and along [1 0 0.41], the hardest, 0.0336. The barrier between the first two is K = 0.242 MJ/m³, to within about 0.008 from the k-points and how they are summed.", "In meV per magnetic atom, the energy along b less that along c is made of +0.0231 from spin–orbit coupling in second variation with smearing, +0.0013 from removing the smearing and +0.0017 from the dipolar fields between the atoms (without a sample's shape). Half the change in each element's spin–orbit energy is V +0.0115, Fe +0.0115, Ge −0.0008. That splits what two elements cause together equally between them, and would add up to the first part if second order were exact.", "Orbital moments are means over a site's atoms, projected on orthogonalised (Löwdin) atomic orbitals, in second variation, and positive where parallel to the atom's spin.", "The dipolar part is summed over the spin density of the run without spin–orbit coupling. It leaves out each atom's field on itself, taking an atom to be all the points that lie nearest to it. With touching spheres as the atoms, it would be +0.0021 meV per magnetic atom, in place of +0.0017.", "In its projected form, r²SCAN sees the spin density only along the direction that is being tested, so a tilt of the spins away from that direction has no exchange field. Symmetry lets the spins cant when they lie along some of these directions. The projected form leaves out the energy of that canting, which can exceed the whole anisotropy, and reverse its sign.", "The finest k-mesh has 3,584 points. The directions' energies are summed on it by tetrahedra, which have no smearing but converge more slowly with the k-mesh. The density, the spin and orbital moments and the elements' shares have a Gaussian smearing of 0.1 eV. The PAW data and the cutoff, of 561 eV, are the defaults of the DFT code."]}, "run_times": {"this_property": ["r²SCAN single point (8 atoms, 448 k-points, spin-polarised): 30 s on 4 vCPUs (Intel Xeon).", "NumPy and SciPy, dipolar sum over the spin density: 2 s on 4 vCPUs (Intel Xeon).", "r²SCAN single point with force-theorem magnetic anisotropy, continued from the converged state (8 atoms, 448 k-points, 3,584-point k-mesh for the non-self-consistent bands, spin-polarised): 5.8 min on 4 vCPUs (Intel Xeon).", "Together these used 25 vCPU-minutes."]}}